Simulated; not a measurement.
{"formula": "Li2PbGeO4", "space_group": "Pmn2_1", "property": "electric field gradients and quadrupole couplings", "method": {"name": "r²SCAN", "program": "dft", "known_error": "In our tests on 74 crystals, 83 quadrupole couplings of various elements lay typically 10% from the measured ones, and within 25% four times in five, though small ones can be far off."}, "notes": ["The gradients are for atoms at rest. Vzz is the tensor's principal value of largest size. A coupling is the size of eQVzz/h, for the isotope's tabulated quadrupole moment Q (Stone, IAEA, INDC(NDS)-0833, 2021). A site's number counts its element's sites in the structure's order.", "Spin–orbit coupling is left out, which can move the gradients at and beside Pb. In our tests it moved some heavy elements' by next to nothing, and Bi's in Bi₂Se₃ by over half.", "We haven't compared a gradient at Pb with measurement, so the known error doesn't cover it.", "The remaining notes are on the crystal's structure and ground state.", "The gap in r²SCAN is typically 20 to 30% too narrow, by our tests.", "With spin–orbit coupling a gap in r²SCAN is usually too narrow, so it needn't be nearer the real one than the gap without."], "caution": "Some of these results are doubtful; see the notes after them.", "values": {"sites": {"Li": {"Vzz_1e21_V_per_m2": 0.185, "asymmetry": 0.16, "Vzz_axis": "at 58° to its shortest bond (to O)", "isotope": "7Li", "quadrupole_coupling_size_MHz": 0.179, "highest_NQR_line_MHz": 0.09}, "Pb": {"Vzz_1e21_V_per_m2": 18.7, "asymmetry": 0.86}, "Ge": {"Vzz_1e21_V_per_m2": 3.47, "asymmetry": 0.28, "isotope": "73Ge", "quadrupole_coupling_size_MHz": 16.5, "highest_NQR_line_MHz": 2.73}, "O1": {"Vzz_1e21_V_per_m2": 7.6, "asymmetry": 0.32, "isotope": "17O", "quadrupole_coupling_size_MHz": 4.71, "highest_NQR_line_MHz": 1.38}, "O2": {"Vzz_1e21_V_per_m2": 7.52, "asymmetry": 0.43, "isotope": "17O", "quadrupole_coupling_size_MHz": 4.65, "highest_NQR_line_MHz": 1.35}, "O3": {"Vzz_1e21_V_per_m2": 8.4, "asymmetry": 0.21, "isotope": "17O", "quadrupole_coupling_size_MHz": 5.2, "highest_NQR_line_MHz": 1.55}}}, "structure": {"cell": {"a": 7.419, "b": 5.066, "c": 5.32}, "sites": [["Li", "4b", 0.2466, 0.1839, 0], ["Pb", "2a", 0, 0.2614, 0.4686], ["Ge", "2a", 0, 0.7156, 0.0113], ["O", "2a", 0, 0.3654, 0.0329], ["O", "2a", 0, 0.8107, 0.3332], ["O", "4b", 0.1904, 0.8365, 0.8539]], "relaxed_in": "r²SCAN", "starting_structure": "a calculated one from the Alexandria database"}, "ground_state": {"method": "r²SCAN", "program": "dft", "energy_above_hull_meV_per_atom": 25, "magnetic_order": "none"}, "notes_on_the_results": {"notes": ["Where the asymmetry is near 1, Vzz's sign and axis say little."]}, "run_times": {"this_property": ["r²SCAN single point with electric field gradients (16 atoms, 200 k-points): 57 s on 4 vCPUs (Intel Xeon)."]}}